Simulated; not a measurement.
{"formula": "LiNbO3", "space_group": "R3c", "property": "a dopant's or impurity's charge states, levels and formation energy", "of": {"defect": "interstitial Co"}, "series": ["Guests between the atoms in LiNbO3 (R3c)", "Co between the atoms in different crystals"], "results": {"r²SCAN": {"method": {"name": "r²SCAN supercell at one k-point, searched from several starting structures in PBEsol, corrected for its size, and set against HSE06's band edges, with the energies of the states that are stable or nearly so from a larger supercell of 190 atoms", "program": "VASP 6.6.1 for the supercells and the alignment of the band edges, and our DFT code for the host's permittivities, gap in HSE06 and competing phases, with our own scripts for the search, the relaxations and the size correction", "known_error": "As it's run here, against 10 measured levels of interstitials (all in Si or Ge), this method was 0.08 eV off on average, or 7% of the gap (18% at worst), where guessing mid-gap is 27% off. Any that it didn't find in the gap (2) count as at its edge. That passed our mark. The tests of the method as it's run here weren't blind: the calculation, and our rules for which values count, were refined after results on those cases had been seen, though nothing was fitted to them. Formation energies were checked only for 8 interstitial 3d metals in Si, and were 0.43 eV (16%) from measured ones on average, and mostly too low.", "formation_energies": "They are VASP's, all lowered by 0.12 eV, which is our DFT code's difference from it on single points at a charge of +3, each with its own elements. That is because VASP's PAW files here are lighter. At a charge of −1 the shifted energy still lies about 0.23 eV below our DFT code's."}, "values": {"host_band_gap_in_HSE06_eV": 5.03, "stable_charges": [6, 5, 4, 3, 2, 1, 0, -1], "further_charges_may_be_stable": true, "transition_levels": [{"charges": "+6/+5", "above_valence_band_eV": 0.51, "below_conduction_band_eV": 4.52}, {"charges": "+5/+4", "above_valence_band_eV": 0.72, "below_conduction_band_eV": 4.31}, {"charges": "+4/+3", "above_valence_band_eV": 1.45, "below_conduction_band_eV": 3.58}, {"charges": "+3/+2", "above_valence_band_eV": 2.52, "below_conduction_band_eV": 2.51}, {"charges": "+2/+1", "above_valence_band_eV": 3.8, "below_conduction_band_eV": 1.23}, {"charges": "+1/0", "above_valence_band_eV": 4.78, "below_conduction_band_eV": 0.25}, {"charges": "0/-1", "above_valence_band_eV": 4.82, "below_conduction_band_eV": 0.21}], "formation_energy_with_fermi_level_at_valence_band_top_eV": {"+6": -10.91, "+5": -10.39, "+4": -9.67, "+3": -8.21, "+2": -5.7, "+1": -1.89, "0": 2.89, "-1": 7.71}, "formation_energy_with_fermi_level_in_mid_gap_eV": -0.67, "growth_for_these_energies": {"favours_the_defect": "most", "chemical_potentials_from_elements_at_0_K_eV": {"Co": 0.0}, "in_equilibrium_with": ["elemental Co"]}, "unpaired_electrons": {"+6": 3, "+5": 2, "+4": 1, "+3": 0, "+2": 3, "+1": 2, "0": 3, "-1": null}, "capture_of_a_carrier": {"charge_before": 4, "captures": "electron", "zero_phonon_line_eV": 3.58, "relaxation_energy_eV": 0.71, "mean_phonon_energy_meV": 72, "huang_rhys_factor": 9.9, "classical_barrier_to_nonradiative_capture_eV": 2.88, "emission_peak_if_radiative_eV": 2.86, "emission_width_at_300_K_eV": 0.57}}, "bader_charges": {"method": "Bader's partition of r²SCAN's density in our DFT code, on VASP's structures and spins, in units of e. They are usually much smaller than formal charges.", "by_the_cell's_charge": {"+7": {"guest": 1.78, "nearest_neighbours": [{"element": "O", "count": 6, "mean_charge": -1.04, "in_the_perfect_crystal": -1.26}]}, "+6": {"guest": 1.77, "nearest_neighbours": [{"element": "O", "count": 6, "mean_charge": -1.05, "in_the_perfect_crystal": -1.26}]}, "+5": {"guest": 1.74, "nearest_neighbours": [{"element": "O", "count": 6, "mean_charge": -1.12, "in_the_perfect_crystal": -1.26}]}, "+4": {"guest": 1.62, "nearest_neighbours": [{"element": "O", "count": 6, "mean_charge": -1.18, "in_the_perfect_crystal": -1.26}]}, "+3": {"guest": 1.42, "nearest_neighbours": [{"element": "Li", "count": 1, "mean_charge": 0.89, "in_the_perfect_crystal": 0.91}, {"element": "O", "count": 6, "mean_charge": -1.23, "in_the_perfect_crystal": -1.26}]}, "+2": {"guest": 1.41, "nearest_neighbours": [{"element": "O", "count": 6, "mean_charge": -1.27, "in_the_perfect_crystal": -1.26}]}, "+1": {"guest": 1.0, "nearest_neighbours": [{"element": "Li", "count": 1, "mean_charge": 0.89, "in_the_perfect_crystal": 0.91}, {"element": "Nb", "count": 1, "mean_charge": 2.74, "in_the_perfect_crystal": 2.87}, {"element": "O", "count": 6, "mean_charge": -1.29, "in_the_perfect_crystal": -1.26}]}, "0": {"guest": 0.99, "nearest_neighbours": [{"element": "Li", "count": 1, "mean_charge": 0.89, "in_the_perfect_crystal": 0.91}, {"element": "Nb", "count": 1, "mean_charge": 2.7, "in_the_perfect_crystal": 2.87}, {"element": "O", "count": 6, "mean_charge": -1.31, "in_the_perfect_crystal": -1.26}]}, "−1": {"guest": 0.98, "nearest_neighbours": [{"element": "Li", "count": 1, "mean_charge": 0.88, "in_the_perfect_crystal": 0.91}, {"element": "Nb", "count": 1, "mean_charge": 2.69, "in_the_perfect_crystal": 2.87}, {"element": "O", "count": 6, "mean_charge": -1.31, "in_the_perfect_crystal": -1.26}]}}}, "second_code": {"method": "Our DFT code repeated the stable states in r²SCAN as single points on VASP's structures and spins, with its own PAW files and its own energies of the elements. It then searched each for a lower electronic state, with the spin free and the atoms held. The structures, the band edges, any change in a larger supercell and any hydrogen-like estimate are taken from the first calculation, so those aren't checked.", "levels_above_valence_band": {"(+6/+5)": {"VASP_eV": 0.51, "dft_eV": 0.56, "difference_as_percent_of_the_gap": 1.0}, "(+5/+4)": {"VASP_eV": 0.72, "dft_eV": 0.78, "difference_as_percent_of_the_gap": 1.1}, "(+4/+3)": {"VASP_eV": 1.45, "dft_eV": 1.57, "difference_as_percent_of_the_gap": 2.3}, "(+3/+2)": {"VASP_eV": 2.52, "dft_eV": 2.56, "difference_as_percent_of_the_gap": 0.7}, "(+2/+1)": {"VASP_eV": 3.8, "dft_eV": 3.87, "difference_as_percent_of_the_gap": 1.4}, "(+1/0)": {"VASP_eV": 4.78, "dft_eV": 4.84, "difference_as_percent_of_the_gap": 1.2}, "(0/−1)": {"VASP_eV": 4.82, "dft_eV": 4.88, "difference_as_percent_of_the_gap": 1.2}}, "formation_energy_from_the_elements_in_mid_gap": {"VASP_eV": -0.55, "dft_eV": -0.67, "difference_as_percent": -21.6}, "search_by_charge": {"+7": "It found no state more than 0.05 eV lower.", "+6": "It found no state more than 0.05 eV lower.", "+5": "It found no state more than 0.05 eV lower.", "+4": "It found no state more than 0.05 eV lower.", "+3": "It found no state more than 0.05 eV lower.", "+2": "It found no state more than 0.05 eV lower.", "+1": "It found no state more than 0.05 eV lower.", "0": "It found no state more than 0.05 eV lower.", "−1": "It found no state more than 0.05 eV lower."}}, "g0w0": {"method": "Our DFT code ran G₀W₀ from r²SCAN, without spin–orbit coupling, on the host's own cell, with a k-mesh of 3×3×3, and on the defect's closed shells, with the supercell's 80 sites and one k-point. A closed shell's quasiparticle gives the level with the atoms held, and our own code corrects that for the cell's size, taking its charge as a point. VASP's energy of the relaxation that follows is added where an electron leaves, and subtracted where one arrives. A level that takes several electrons at once is the mean of its steps. These levels weren't converged in the cell's size or checked against measurements, and a d or f level can depend strongly on the functional from which G₀W₀ starts.", "host's_gap_eV": 5.3, "levels": {"(+4/+3)": {"r²SCAN's_level_as_percent_of_HSE06's_gap": 29, "G₀W₀'s_level_above_its_valence_band_eV": 1.4, "as_percent_of_its_gap": 26, "steps": [{"from_charge": 3, "to_charge": 4, "G₀W₀'s_level_with_the_atoms_held_eV": 0.76, "r²SCAN's_relaxation_energy_eV": 0.77, "change_in_a_larger_supercell_eV": -0.13}]}}}}, "HSE06": {"method": {"name": "HSE06 supercell at one k-point, with the atoms relaxed from where r²SCAN left them after a search in PBEsol, and also from where the other hybrid did, and corrected for its size, with r²SCAN's changes of energy in a larger supercell of 190 atoms", "program": "Our DFT code, after the semilocal runs in VASP 6.6.1, with our own scripts for the search, the relaxations and the size correction", "known_error": "As it's run here, against 9 measured levels of interstitials (all in Si or Ge), this method was 0.13 eV off on average, or 12% of the gap (28% at worst), where guessing mid-gap is 26% off. Any that it didn't find in the gap (2) count as at its edge. That missed our pass mark, since it lacked over a fifth of the levels. It gave no value for 1 more. The tests of the method as it's run here weren't blind: the calculation, and our rules for which values count, were refined after results on those cases had been seen, though nothing was fitted to them."}, "values": {"host_band_gap_eV": 5.13, "stable_charges": null, "transition_levels": [{"charges": "+4/+3", "above_valence_band_eV": 1.2, "below_conduction_band_eV": 3.93}, {"charges": "+3/+2", "above_valence_band_eV": 1.9, "below_conduction_band_eV": 3.23}, {"charges": "+2/+1", "above_valence_band_eV": 4.37, "below_conduction_band_eV": 0.76}, {"charges": "+1/0", "above_valence_band_eV": 4.73, "below_conduction_band_eV": 0.4, "doubt": "One of its states may have a widely spread carrier, so it is less sure"}, {"charges": "0/-1", "above_valence_band_eV": null, "below_conduction_band_eV": null}], "capture_of_a_carrier": {"charge_before": 4, "captures": "electron", "zero_phonon_line_eV": 3.93, "relaxation_energy_eV": 0.75, "mean_phonon_energy_meV": 73, "huang_rhys_factor": 10.2, "classical_barrier_to_nonradiative_capture_eV": 3.39, "emission_peak_if_radiative_eV": 3.18, "emission_width_at_300_K_eV": 0.58}}}, "DD-RSH-CAM": {"method": {"name": "DD-RSH-CAM supercell at one k-point, with the atoms relaxed from where r²SCAN left them after a search in PBEsol, and also from where the other hybrid did, and corrected for its size, with r²SCAN's changes of energy in a larger supercell of 190 atoms", "program": "Our DFT code, after the semilocal runs in VASP 6.6.1, with our own scripts for the search, the relaxations and the size correction", "known_error": "As it's run here, against 9 measured levels of interstitials (all in Si or Ge), this method was 0.23 eV off on average, or 20% of the gap (54% at worst), and mostly too high, where guessing mid-gap is 26% off. Any that it didn't find in the gap (2) count as at its edge. That missed our pass mark, since it lacked over a fifth of the levels. It gave no value for 1 more. The tests of the method as it's run here weren't blind: the calculation, and our rules for which values count, were refined after results on those cases had been seen, though nothing was fitted to them."}, "values": {"host_band_gap_eV": 6.19, "stable_charges": null, "transition_levels": [{"charges": "+3/+2", "above_valence_band_eV": 1.99, "below_conduction_band_eV": 4.2}, {"charges": "+2/-1", "above_valence_band_eV": 5.48, "below_conduction_band_eV": 0.72, "doubt": "One of its states may have a widely spread carrier, so it is less sure"}], "capture_of_a_carrier": {"charge_before": 3, "captures": "electron", "zero_phonon_line_eV": 4.2, "relaxation_energy_eV": 1.85, "mean_phonon_energy_meV": null, "huang_rhys_factor": null, "classical_barrier_to_nonradiative_capture_eV": null, "emission_peak_if_radiative_eV": 2.35, "emission_width_at_300_K_eV": 0.84}}}}, "agreement": "This defect has no settled list of stable charges in HSE06 or DD-RSH-CAM, so the functionals aren't compared on those, or on whether it has donor or acceptor levels. Of the levels that can be compared, (+3/+2) differs most: r²SCAN, HSE06 and DD-RSH-CAM put it 50%, 37% and 32% of the way up their gaps, and differ by 18% of the gap. Levels that aren't settled in HSE06 are left out of this comparison, and may differ more. These results aren't independent: the hybrids start from r²SCAN's structures and spins, or from each other's, and try no other charge, and r²SCAN takes HSE06's band edges. At a charge of +7 their spins differ, with a net moment of 4 μB in r²SCAN, 4 μB in HSE06 and 8 μB in DD-RSH-CAM. At a charge of +6 their spins differ, with a net moment of 3 μB in r²SCAN, 3 μB in HSE06 and 7 μB in DD-RSH-CAM. At a charge of +5 their spins differ, with a net moment of 2 μB in r²SCAN, 2 μB in HSE06 and 4 μB in DD-RSH-CAM. At a charge of +3 their spins differ, with a net moment of 0 μB in r²SCAN, 0 μB in HSE06 and 4 μB in DD-RSH-CAM.", "formation_energy_from_the_elements_in_mid_gap": {"about": "The guest comes from its element at 0 K, and any atom that it replaces returns to its own, so no compound limits their chemical potentials. The Fermi level is in the middle of HSE06's gap, and each method has its own lowest charge there. The elements have r²SCAN's structures and magnetic orders in each method, but for weak moments and moves worth under 0.05 eV, and any change that r²SCAN found in a larger supercell is added in each. Unless it's noted otherwise, the r²SCAN and rev-vdW-DF2 values are VASP's, shifted by our DFT code's difference from it on single points in r²SCAN. The HSE06 value comes from the same code and supercells as its levels, with no dispersion forces. The rev-vdW-DF2 value comes from single points in VASP on r²SCAN's structures and spins, at each charge within 0.5 eV of the lowest in r²SCAN. HSE06's and rev-vdW-DF2's formation energies haven't been checked against measurements. The charge in mid-gap is +3 in r²SCAN, +2 in HSE06, +3 in rev-vdW-DF2. HSE06's value rests on elemental Co, and a hybrid is poorly suited to a magnetic metal.", "r²SCAN": {"program": "VASP, shifted towards our DFT code", "charge": 3, "energy_eV": -0.67}, "HSE06": {"program": "our DFT code", "charge": 2, "energy_eV": -1.63, "by_charge_with_fermi_level_at_valence_band_top_eV": {"+4": -9.86, "+3": -8.66, "+2": -6.76, "+1": -2.39, "0": 2.34}}, "rev-vdW-DF2": {"program": "VASP, shifted towards our DFT code", "charge": 3, "energy_eV": -0.17}, "agreement": {"on_the_sign": "they agree", "spread_eV": 1.46, "spread_as_percent_of_the_mean_size": 177}}, "explaining_quantities": {"about": "These are for the first supercell, and the charges that came out stable, except those whose energy is only an estimate. Each functional relaxes from the last one's structure, and stops once it's predicted to gain under 8 meV more (16 in r²SCAN, after its first step), so distances may be a few hundredths of an Å off its own minimum, or still the last one's. One k-point can split bonds that should be equal, by as much as 6% for a soft centre in a narrow gap, and so a splitting of that size doesn't show a real distortion. A guest's move off its site may be false too. Orbitals are Kohn–Sham ones at the supercell's one k-point, which misses the band edges, and count from that functional's own valence-band top with no correction for the cell's charge, so they aren't transition levels. The nearest atoms needn't all be bonded.", "host_band_edges_on_r²SCAN's_structure_with_the_mean_potentials_aligned": {"r²SCAN": {"valence_band_top_eV": 0.0, "conduction_band_bottom_eV": 3.94}, "HSE06": {"valence_band_top_eV": -0.71, "conduction_band_bottom_eV": 4.32}}, "host_static_permittivity_in_r²SCAN_principal_values": [24.3, 39.6, 39.6], "r²SCAN": {"moments_and_shares": "within VASP's atomic spheres", "by_charge": {"+7": {"is_settled": false, "nearest_atoms_Å": {"O": [1.82, 1.82, 1.82, 1.86, 1.87, 1.88], "Li": [2.23]}, "largest_move_of_a_host_atom_Å": 1.85, "the_cell's_moment_μB": 4, "moment_on_the_guest_μB": 1.36, "highest_filled_orbital": {"eV": 0.09, "percent_on_the_guest": 1}, "lowest_empty_orbital": {"eV": 0.59, "percent_on_the_guest": 46}}, "+6": {"nearest_atoms_Å": {"O": [1.82, 1.82, 1.83, 1.86, 1.86, 1.89]}, "largest_move_of_a_host_atom_Å": 0.56, "the_cell's_moment_μB": 3, "moment_on_the_guest_μB": 1.49, "highest_filled_orbital": {"eV": 0.07, "percent_on_the_guest": 1}, "lowest_empty_orbital": {"eV": 0.59, "percent_on_the_guest": 49}}, "+5": {"nearest_atoms_Å": {"O": [1.85, 1.85, 1.86, 1.87, 1.87, 1.87], "Li": [2.3]}, "largest_move_of_a_host_atom_Å": 0.57, "the_cell's_moment_μB": 2, "moment_on_the_guest_μB": 1.38, "highest_filled_orbital": {"eV": 0.29, "percent_on_the_guest": 41}, "lowest_empty_orbital": {"eV": 0.83, "percent_on_the_guest": 62}}, "+4": {"nearest_atoms_Å": {"O": [1.84, 1.88, 1.89, 1.89, 1.9, 1.94], "Li": [2.28]}, "largest_move_of_a_host_atom_Å": 0.52, "the_cell's_moment_μB": 1, "moment_on_the_guest_μB": 0.89, "highest_filled_orbital": {"eV": 0.54, "percent_on_the_guest": 58}, "lowest_empty_orbital": {"eV": 1.4, "percent_on_the_guest": 76}}, "+3": {"nearest_atoms_Å": {"O": [1.9, 1.91, 1.91, 1.95, 1.95, 1.95], "Li": [2.27]}, "largest_move_of_a_host_atom_Å": 0.46, "the_cell's_moment_μB": 0, "highest_filled_orbital": {"eV": 0.98, "percent_on_the_guest": 74}, "lowest_empty_orbital": {"eV": 3.42, "percent_on_the_guest": 45}}, "+2": {"nearest_atoms_Å": {"O": [2.0, 2.01, 2.01, 2.16, 2.18, 2.19]}, "largest_move_of_a_host_atom_Å": 3.05, "the_cell's_moment_μB": 3, "moment_on_the_guest_μB": 2.65, "highest_filled_orbital": {"eV": 1.87, "percent_on_the_guest": 87}, "lowest_empty_orbital": {"eV": 3.51, "percent_on_the_guest": 59}}, "+1": {"nearest_atoms_Å": {"O": [2.09, 2.09, 2.1, 2.11, 2.11, 2.12], "Li": [2.27], "Nb": [2.4]}, "largest_move_of_a_host_atom_Å": 0.45, "the_cell's_moment_μB": 2, "moment_on_the_guest_μB": 2.03, "highest_filled_orbital": {"eV": 2.56, "percent_on_the_guest": 86}, "lowest_empty_orbital": {"eV": 3.76, "percent_on_the_guest": 2}}, "0": {"nearest_atoms_Å": {"O": [2.09, 2.1, 2.1, 2.11, 2.11, 2.12], "Li": [2.27], "Nb": [2.42]}, "largest_move_of_a_host_atom_Å": 0.45, "the_cell's_moment_μB": 3, "moment_on_the_guest_μB": 2.04, "highest_filled_orbital": {"eV": 3.43, "percent_on_the_guest": 2}, "lowest_empty_orbital": {"eV": 3.79, "percent_on_the_guest": 2}}, "-1": {"is_settled": false, "nearest_atoms_Å": {"O": [2.09, 2.09, 2.1, 2.1, 2.11, 2.11], "Li": [2.27], "Nb": [2.43]}, "largest_move_of_a_host_atom_Å": 0.44, "the_cell's_moment_μB": 4, "moment_on_the_guest_μB": 2.03, "highest_filled_orbital": {"eV": 3.43, "percent_on_the_guest": 0}, "lowest_empty_orbital": {"eV": 3.74, "percent_on_the_guest": 2}}}}, "HSE06": {"moments_and_shares": "Hirshfeld's and Voronoi's, in our DFT code", "by_charge": {"+7": {"is_settled": false, "nearest_atoms_Å": {"O": [1.84, 1.85, 1.85, 1.88, 1.88, 1.88], "Li": [2.28]}, "largest_move_of_a_host_atom_Å": 1.84, "the_cell's_moment_μB": 4, "moment_on_the_guest_μB": 0.41, "highest_filled_orbital": {"eV": 0.17, "percent_on_the_guest": 10}, "lowest_empty_orbital": {"eV": 2.19, "percent_on_the_guest": 9}}, "+4": {"is_settled": false, "nearest_atoms_Å": {"O": [1.81, 1.84, 1.85, 1.91, 1.93, 1.95]}, "largest_move_of_a_host_atom_Å": 0.53, "the_cell's_moment_μB": 1, "moment_on_the_guest_μB": 1.05, "highest_filled_orbital": {"eV": 0.04, "percent_on_the_guest": 7}, "lowest_empty_orbital": {"eV": 3.3, "percent_on_the_guest": 77}}, "+3": {"is_settled": false, "nearest_atoms_Å": {"O": [1.88, 1.88, 1.88, 1.97, 1.97, 1.98], "Li": [2.27]}, "largest_move_of_a_host_atom_Å": 0.48, "the_cell's_moment_μB": 0, "highest_filled_orbital": {"eV": 0.3, "percent_on_the_guest": 40}, "lowest_empty_orbital": {"eV": 4.86, "percent_on_the_guest": 13}}, "+2": {"is_settled": false, "nearest_atoms_Å": {"O": [2.04, 2.05, 2.06, 2.18, 2.2, 2.2]}, "largest_move_of_a_host_atom_Å": 3.05, "the_cell's_moment_μB": 3, "moment_on_the_guest_μB": 2.69, "highest_filled_orbital": {"eV": 1.05, "percent_on_the_guest": 77}, "lowest_empty_orbital": {"eV": 5.05, "percent_on_the_guest": 2}}, "+1": {"is_settled": false, "nearest_atoms_Å": {"O": [2.09, 2.1, 2.1, 2.14, 2.15, 2.15], "Li": [2.25], "Nb": [2.37]}, "largest_move_of_a_host_atom_Å": 0.48, "the_cell's_moment_μB": 2, "moment_on_the_guest_μB": 2.06, "highest_filled_orbital": {"eV": 2.42, "percent_on_the_guest": 54}, "lowest_empty_orbital": {"eV": 5.06, "percent_on_the_guest": 1}}, "0": {"is_settled": false, "nearest_atoms_Å": {"O": [2.09, 2.09, 2.1, 2.14, 2.16, 2.17], "Li": [2.25], "Nb": [2.4]}, "largest_move_of_a_host_atom_Å": 0.47, "the_cell's_moment_μB": 3, "moment_on_the_guest_μB": 2.06, "highest_filled_orbital": {"eV": 4.23, "percent_on_the_guest": 1}, "lowest_empty_orbital": {"eV": 5.01, "percent_on_the_guest": 1}}, "-1": {"is_settled": false, "nearest_atoms_Å": {"O": [2.08, 2.09, 2.1, 2.15, 2.15, 2.16], "Li": [2.25], "Nb": [2.4]}, "largest_move_of_a_host_atom_Å": 0.46, "the_cell's_moment_μB": 4, "moment_on_the_guest_μB": 2.06, "highest_filled_orbital": {"eV": 4.25, "percent_on_the_guest": 0}, "lowest_empty_orbital": {"eV": 4.96, "percent_on_the_guest": 1}}}}, "DD-RSH-CAM": {"moments_and_shares": "Hirshfeld's and Voronoi's, in our DFT code", "by_charge": {"+7": {"is_settled": false, "nearest_atoms_Å": {"O": [1.86, 1.91, 1.92, 2.01, 2.03, 2.04]}, "largest_move_of_a_host_atom_Å": 1.84, "the_cell's_moment_μB": 8, "moment_on_the_guest_μB": 3.39, "highest_filled_orbital": {"eV": 0.17, "percent_on_the_guest": 0}, "lowest_empty_orbital": {"eV": 3.79, "percent_on_the_guest": 10}}, "+3": {"is_settled": false, "nearest_atoms_Å": {"O": [1.96, 1.96, 1.96, 1.99, 1.99, 1.99], "Li": [2.27]}, "largest_move_of_a_host_atom_Å": 0.56, "the_cell's_moment_μB": 4, "moment_on_the_guest_μB": 3.34, "highest_filled_orbital": {"eV": 0.09, "percent_on_the_guest": 6}, "lowest_empty_orbital": {"eV": 5.92, "percent_on_the_guest": 12}}, "+2": {"is_settled": false, "nearest_atoms_Å": {"O": [2.06, 2.06, 2.07, 2.19, 2.2, 2.21]}, "largest_move_of_a_host_atom_Å": 3.05, "the_cell's_moment_μB": 3, "moment_on_the_guest_μB": 2.79, "highest_filled_orbital": {"eV": 0.23, "percent_on_the_guest": 44}, "lowest_empty_orbital": {"eV": 6.12, "percent_on_the_guest": 0}}, "-1": {"is_settled": false, "nearest_atoms_Å": {"O": [2.06, 2.07, 2.08, 2.09, 2.11, 2.12], "Li": [2.29], "Nb": [2.51]}, "largest_move_of_a_host_atom_Å": 0.55, "the_cell's_moment_μB": 4, "moment_on_the_guest_μB": 2.62, "highest_filled_orbital": {"eV": 3.93, "percent_on_the_guest": 0}, "lowest_empty_orbital": {"eV": 6.1, "percent_on_the_guest": 0}}}}}, "structure": {"host": {"relaxed_in": "r²SCAN", "relaxed_by": "our DFT code", "cell": {"a": 5.138, "c": 13.884}, "sites": [["Li", "6a", 0, 0, 0], ["Nb", "6a", 0, 0, 0.2181], ["O", "18b", 0.0448, 0.3435, 0.2812]], "starting_structure": "a measured one from the Crystallography Open Database"}, "defect_in_r²SCAN": {"supercell_vectors_Å": [[-5.138, -8.899, 0.0], [-10.275, 0.0, 0.0], [-5.138, -2.966, -9.256]], "the_16_nearest_atoms_from_the_guest_by_charge_Å": {"+7, not settled": [["O", 1.55, -0.03, -0.96], ["O", -0.76, 1.35, -0.96], ["O", -0.82, -1.34, -0.93], ["O", 0.85, 1.18, 1.16], ["O", 0.6, -1.32, 1.18], ["O", -1.45, 0.15, 1.18], ["Li", -0.01, -0.06, -2.23], ["Nb", 0.0, 0.0, 2.84], ["Nb", -2.62, 1.6, 0.29], ["Nb", -0.07, -3.08, 0.31], ["Nb", 2.7, 1.49, 0.28], ["O", 1.64, 2.64, -1.14], ["O", 1.49, -2.75, -1.11], ["O", -3.12, 0.11, -1.17], ["Li", 2.55, -1.43, 1.8], ["Li", 0.0, 2.93, 1.86]], "+6": [["O", 0.78, -1.35, 0.94], ["O", -1.56, 0.0, 0.95], ["O", 0.8, 1.35, 0.94], ["O", -0.6, 1.32, -1.16], ["O", -0.83, -1.19, -1.16], ["O", 1.47, -0.14, -1.17], ["Li", 0.0, -0.01, 2.3], ["Nb", 0.04, 0.0, -2.73], ["Li", -2.59, 1.52, -0.59], ["Li", -0.02, -3.02, -0.59], ["Li", 2.64, 1.48, -0.6], ["Nb", -2.66, -1.59, 0.05], ["Nb", -0.02, 3.12, 0.04], ["Nb", 2.73, -1.51, 0.04], ["O", -1.61, 2.71, 1.02], ["O", -1.53, -2.77, 1.03]], "+5": [["O", -0.85, -1.19, -1.13], ["O", -0.61, 1.34, -1.12], ["O", 0.78, -1.38, 0.98], ["O", 1.48, -0.14, -1.13], ["O", -1.59, 0.01, 0.99], ["O", 0.81, 1.37, 0.98], ["Li", -0.01, 0.0, 2.3], ["Nb", 0.02, 0.01, -2.69], ["Li", -2.59, 1.51, -0.53], ["Li", -0.01, -3.0, -0.53], ["Li", 2.6, 1.5, -0.53], ["Nb", -2.65, -1.57, 0.14], ["Nb", -0.03, 3.08, 0.14], ["Nb", 2.69, -1.5, 0.13], ["O", -1.65, 2.76, 1.07], ["O", -1.57, -2.8, 1.08]], "+4": [["O", -0.85, -1.19, -1.11], ["O", -0.63, 1.37, -1.13], ["O", 1.5, -0.12, -1.14], ["O", 0.79, -1.4, 0.99], ["O", 0.83, 1.4, 0.99], ["O", -1.65, 0.04, 1.02], ["Li", -0.01, 0.02, 2.28], ["Nb", 0.02, 0.04, -2.64], ["Li", 0.0, -2.98, -0.52], ["Li", -2.59, 1.5, -0.52], ["Nb", -2.62, -1.53, 0.18], ["Li", 2.58, 1.52, -0.53], ["Nb", 2.67, -1.47, 0.15], ["Nb", -0.03, 3.06, 0.16], ["O", -1.6, -2.82, 1.1], ["O", 3.25, 0.05, 1.1]], "+3": [["O", -0.87, -1.25, -1.14], ["O", -0.65, 1.38, -1.14], ["O", 1.52, -0.13, -1.15], ["O", -1.67, 0.04, 1.01], ["O", 0.8, -1.47, 1.01], ["O", 0.87, 1.43, 1.01], ["Li", -0.01, 0.0, 2.27], ["Nb", 0.0, 0.01, -2.55], ["Nb", -2.6, -1.53, 0.17], ["Nb", 2.63, -1.48, 0.17], ["Nb", -0.02, 3.02, 0.17], ["Li", 0.01, -2.98, -0.53], ["Li", -2.59, 1.48, -0.53], ["Li", 2.58, 1.51, -0.53], ["O", -1.66, 2.8, 1.09], ["O", -1.6, -2.84, 1.1]], "+2": [["O", 0.92, 1.62, -0.75], ["O", -1.86, 0.07, -0.76], ["O", 0.95, -1.61, -0.74], ["O", -0.69, -1.38, 1.51], ["O", -0.89, 1.3, 1.51], ["O", 1.59, 0.06, 1.5], ["Li", 2.55, -1.47, 0.64], ["Nb", -0.01, 0.03, 3.02], ["Nb", -0.02, -2.98, 0.66], ["Nb", 2.58, 1.55, 0.65], ["Nb", -2.63, 1.53, 0.68], ["O", 3.18, 0.04, -0.76], ["O", -1.57, -2.81, -0.77], ["O", -1.72, 2.8, -0.77], ["Nb", -2.6, -1.46, -1.65], ["Nb", -0.06, 3.01, -1.65]], "+1": [["O", -1.78, 0.08, 1.09], ["O", 0.86, -1.57, 1.08], ["O", -0.95, -1.37, -1.26], ["O", 0.97, 1.53, 1.08], ["O", -0.69, 1.55, -1.26], ["O", 1.7, -0.15, -1.26], ["Li", 0.03, 0.02, 2.27], ["Nb", 0.04, 0.04, -2.4], ["Nb", -2.5, -1.49, 0.15], ["Nb", 2.6, -1.44, 0.16], ["Nb", 0.0, 2.97, 0.17], ["Li", 0.02, -2.98, -0.54], ["Li", -2.57, 1.53, -0.53], ["Li", 2.63, 1.51, -0.54], ["O", -1.56, -2.83, 1.09], ["O", -1.65, 2.8, 1.08]], "0": [["O", 0.96, 1.49, 1.11], ["O", -0.74, 1.51, -1.25], ["O", -1.0, -1.37, -1.24], ["O", 0.83, -1.6, 1.08], ["O", 1.69, -0.16, -1.26], ["O", -1.8, 0.04, 1.1], ["Li", -0.01, -0.02, 2.27], ["Nb", 0.02, -0.01, -2.42], ["Nb", -0.02, 2.9, 0.13], ["Nb", 2.56, -1.46, 0.17], ["Nb", -2.54, -1.55, 0.13], ["Li", -2.6, 1.48, -0.52], ["Li", 2.6, 1.5, -0.54], ["Li", -0.02, -3.0, -0.53], ["O", -1.69, 2.77, 1.1], ["O", 3.25, 0.04, 1.1]], "-1, not settled": [["O", -0.97, -1.38, -1.24], ["O", 0.96, 1.5, 1.11], ["O", 0.83, -1.58, 1.1], ["O", -0.72, 1.53, -1.25], ["O", -1.79, 0.05, 1.12], ["O", 1.69, -0.15, -1.25], ["Li", 0.02, -0.02, 2.27], ["Nb", 0.03, -0.01, -2.43], ["Nb", 0.0, 2.91, 0.13], ["Nb", -2.52, -1.54, 0.13], ["Nb", 2.6, -1.49, 0.11], ["Li", -2.57, 1.51, -0.52], ["Li", 0.02, -3.01, -0.53], ["Li", 2.62, 1.49, -0.54], ["O", 3.23, 0.03, 1.14], ["O", -1.67, 2.78, 1.1]]}}}, "notes": {"on all the methods": ["Charges from +7 to −1 were calculated, in a supercell of 80 atoms whose images lie 10.3 Å apart. There, at one mean-value k-point, away from Γ, VASP relaxed 183 defect structures with PBEsol, and then, with r²SCAN, the best at each charge that the defect held. A relaxation stops, often at its first step in the second functional, once it is predicted to gain under 4 meV more in the first or 8 meV in the second (16 after its first step), and that gain is counted. One that runs out of steps may have up to 50 meV left. The size correction (after Kumagai and Oba) uses a static permittivity of 24 to 40 by axis. Of the structures in PBEsol, 108 began from random places, at charges of +7, +6, +5, +4, +3, +2, +1, 0 and −1, and 19 of these came to no usable end. Where PBEsol left other forms near the best there, the lowest few were relaxed in r²SCAN too. Last, six in PBEsol began from the best structure of a nearby charge. That stage, with its finds carried to nearby charges, lowered the first supercell's own state by 0.41 eV at +2. Since the first supercell's size can decide between close structures, six more of them, at charges of +4, +3, 0 and −1, were relaxed in r²SCAN in a larger one too. No clearly lower state came of that.", "Only its likeliest places and some random ones were calculated, so a lower one may have been missed.", "A guest that takes a host atom's site, and leaves that atom between the others, can count as this defect too, but the search often misses such forms. The values aren't compared with those of the two as separate defects, which may cost less.", "At a charge of +7 and +2 it has in effect taken one Li's site in the first supercell, so the atom without a site is the host's.", "Only the nearest neighbours are listed, so longer bonds may be left out.", "Every value leaves out spin–orbit coupling, which in r²SCAN narrows the host's gap by 0.04 eV (1%).", "The host was relaxed with its symmetry kept. On a coarser k-mesh that both codes took, VASP's gap with the supercell's PAW files differs from our DFT code's in HSE06 by −0.108 eV (−2.2%), and in DD-RSH-CAM by −0.125 eV (−2.1%). The conduction-band bottom is set by our DFT code's gap, so depths below it from VASP's cells would change by as much against VASP's own.", "DD-RSH-CAM's share of exact exchange comes from the electronic permittivity in r²SCAN, and wasn't made self-consistent. Fitted to the screening in the random-phase approximation on r²SCAN's bands, its inverse range is 1.40 Å⁻¹.", "The search can still miss a lower structure. In 91 settled defects of a random sample, twelve further random starting structures at each charge that they held lowered the least energy at some Fermi level by over 0.1 eV in 11, in r²SCAN's first supercell. The median of those falls was 0.4 eV (17% of the gap), and the largest 1.9 eV. Counting unstable charges too, 27 of 424 states fell by over 0.1 eV. This record's values include no such further random structures.", "At a charge of +2, the stage with random starts replaced the search's earlier state, for a gain of under 0.5 eV. That earlier state didn't go on to any larger supercell or hybrid, where it could be the lower. ", "To scale any error here, 0.1 eV is 2% of this crystal's gap in HSE06. The tests and other runs of ours that the methods' notes cite mostly used earlier builds of the programs."], "on r²SCAN": ["Aligned by the mean electrostatic potential, HSE06's valence-band top lies 0.71 eV below r²SCAN's, and its conduction-band bottom 0.38 eV above r²SCAN's, whose gap is 3.94 eV with the supercell's settings. Unless it is said below, a deep level stays put while those edges move, so its depth changes by that edge's shift.", "With r²SCAN, VASP also relaxed the states that are stable or nearly so in a larger supercell, of 190 atoms whose images lie 13.7 Å apart, and corrected them likewise. That changed their energies by +0.98 eV at +7, +0.79 eV at +6, +0.64 eV at +5, +0.36 eV at +4, +0.23 eV at +3, +0.05 eV at +2, +0.05 eV at +1, +0.15 eV at 0 and +0.18 eV at −1. The results include those changes, while the structures and the relaxation that follows a capture are the first cell's. Any other charge takes the change of the nearest one that was repeated. Counting from the valence-band top, the first cell alone gave (+7/+6) at 0.54 eV; (+6/+5) at 0.66 eV; (+5/+4) at 1.01 eV; (+4/+3) at 1.58 eV; (+3/+2) at 2.70 eV; (+2/+1) at 3.81 eV; (+1/0) at 4.68 eV; (0/−1) at 4.79 eV. Not all of that is settled. A still larger cell might move (+7/+6), (+6/+5), (+5/+4), (+4/+3), (+3/+2), (+1/0) and the formation energy by up to as much again, either way.", "At a charge of 0 and −1 the electron has a wide orbital made of the band's own states, so that electron's energy is counted from the conduction-band bottom, and moves with it from r²SCAN to HSE06.", "At a charge of +3, it has 6 O at 1.90 to 1.95 Å and 1 Li at 2.27 Å. At a charge of +2, with three unpaired electrons and 89% of the atoms' spin on one Co, it has 6 O at 2.00 to 2.19 Å, and one Li atom has moved 3.0 Å away from it. At a charge of +4, with one unpaired electron and 80% of the atoms' spin on one Co, it has 6 O at 1.84 to 1.94 Å. At a charge of +1, with two unpaired electrons and 82% of the atoms' spin on one Co, it has 6 O at 2.09 to 2.12 Å, 1 Li at 2.27 Å and 1 Nb at 2.40 Å. At a charge of +5, with two unpaired electrons and 69% of the atoms' spin on one Co, it has 6 O at 1.86 Å.", "At a charge of +4 the defect can capture an electron from the conduction-band bottom, which frees 3.58 eV. The atoms then move, by 1.4 amu^½ Å in mass-weighted distance, and give 0.71 eV to phonons, so the emission peaks at 2.86 eV. Of that relaxation, 0.26 eV is the correction for the cell's size, mostly for the ions' polarisation beyond it. The motion and its forces are only those within the cell. By the forces that set off that motion, the phonons' mean energy is 72 meV, and so the Huang–Rhys factor is 9.9. That makes the band 0.53 eV wide at half its height in the cold, and 0.57 eV at 300 K. The two states' parabolas cross 2.9 eV up, which is the classical barrier to capture without light. Any error in HSE06's gap passes into these energies. Stiff modes rule the phonons' mean energy, so the Huang–Rhys factor is a lower bound. This isn't the light of a transition within Co's own d or f shells, which wasn't calculated. The electron is taken from its band's edge, though by this method it first traps itself in this crystal, by 0.37 eV, which would lower the zero-phonon line by as much. In our tests of an earlier version of this method in GaN, emission peaks were 0.15 to 0.9 eV too low, or 4 to 26% of its gap.", "Where Co has a partly filled d or f shell, its levels are less sure, since r²SCAN misplaces such a shell. The spin isn't settled, since in the first supercell, with two unpaired electrons the charge of +7 lies only about 0.03 eV higher than with four; and with no unpaired electrons the charge of −1 lies only about 0.06 eV higher than with four. At a charge of +7 the correction for the cell's size is 2.3 eV. It takes the charge as a point, and hasn't been tested here at so high a charge, so what rests on that state is less sure than usual. The search stops at a charge of +7, though the defect may have more electrons to lose. So a level may be missing, and the formation energy too high where the Fermi level is low.", "At a charge of +7 the last holes include some on the host's atoms, up to 3.8 Å from the guest. Their level is hardly deeper, if at all, than that of a hole in the perfect crystal, which we estimate at 0.74 eV. So that charge isn't counted. Whether a charge more positive than +6 is stable isn't known, since that turns on an energy that this method can't give.", "These numbers aren't settled, and are only for information. With the Fermi level at the valence-band top, the formation energy came out at −11.26 eV at a charge of +7. Counted from the valence-band top, the runs put the level (+7/+6) at 0.35 eV.", "With the Fermi level less than 2.85 eV above the valence-band top its energy is below zero, so it would form until it had pushed the Fermi level back.", "The size correction reaches 1.9 eV in the first supercell, so the energy at a charge of +6 is less sure. The level (+6/+5) lies inside r²SCAN's own valence band, and would leave the gap if it moved with that edge to HSE06's. By this method, the last hole at a charge of +6 and +5 is bound hardly more deeply, if at all, than one that traps itself in the perfect crystal, which gains 0.74 eV with its self-interaction avoided. So it may belong or pass to the host, and those charges may not be stable. By this method, the last electron at a charge of −1 is bound hardly more deeply, if at all, than one that traps itself in the perfect crystal, which gains 0.37 eV with its self-interaction avoided. So it may belong or pass to the host, and that charge may not be stable. The charges +5 and 0 are stable by 0.11 eV at most, which is within this method's error, so they may not all be stable. Its structure at a charge of +6, 0 and −1 isn't described here, and may differ by bonds that are broken or made. In such a compound of Nb, HSE06's gap may be too wide as well as too narrow, and the levels' depths err with it. The edges' error also passes into the formation energies of charged states, and of those with a shallow or localised carrier.", "The chemical potentials rest on energies at 0 K in r²SCAN, by our DFT code, of the elements, the host and any competing phases, each relaxed within its symmetry and searched for lower magnetic states in small cells. Those phases were picked from lists of known and predicted crystals by earlier calculations and learned potentials' estimates, so one may have been missed. Unmeasured cells that seem to be only the host with a little of the guest weren't counted."], "on HSE06": ["Our DFT code then relaxed the perfect cell and 16 of the defect's structures in HSE06, on the same lattice. The perfect cell's atoms moved by up to 0.06 Å, which gained 0.96 eV, and the defect's structures were given the same moves beforehand. The valence-band top and the gap of 5.13 eV are HSE06's by our DFT code for the crystal's own cell, whose atoms were relaxed likewise, but on a k-mesh and with its symmetry kept. That widened the gap by 0.10 eV.", "At a charge of +7 the last holes include some on the host's atoms, up to 3.9 Å from the guest. Their level of 0.38 eV is hardly deeper, if at all, than that of a hole in the perfect crystal, which we estimate at 0.69 eV. So that charge isn't counted. Whether a charge more positive than +4 is stable isn't known.", "A carrier that is widely spread in r²SCAN isn't shown to be localised in the hybrid. Such an electron's level is less sure, and for interstitial 3d metals in Si has come out too shallow. The levels beside a charge of −1 aren't settled.", "At each structure's end our DFT code searched for a lower electronic state, with the net spin free. The atoms were held in that search, so it can miss a state that is lower only once they have moved. At a charge of +7 the state that counts is that search's, with four unpaired electrons, and lies 0.83 eV below the state with eight unpaired electrons from which the search began, which is part of its gain on relaxing.", "At a charge of +7 the defect was also relaxed from the structure and spin that it has in DD-RSH-CAM, which gave the state that counts, whose gain on relaxing is from there. At a charge of +6 the defect was also relaxed from the structure and spin that it has in DD-RSH-CAM, which gave no clearly lower state that it holds tightly. At a charge of +5 the defect was also relaxed from the structure and spin that it has in DD-RSH-CAM, which gave no clearly lower state that it holds tightly. At a charge of +3 the defect was also relaxed from the structure and spin that it has in DD-RSH-CAM, which gave no clearly lower state that it holds tightly.", "With r²SCAN, VASP also relaxed the states that are stable or nearly so in a larger supercell, of 190 atoms whose images lie 13.7 Å apart, and corrected them likewise. That changed their energies by +0.98 eV at +7, +0.79 eV at +6, +0.64 eV at +5, +0.36 eV at +4, +0.23 eV at +3, +0.05 eV at +2, +0.05 eV at +1, +0.15 eV at 0 and +0.18 eV at −1. HSE06 wasn't run in that cell, and its energies at those charges are given the same changes. A still larger cell might move a level by up to as much again, either way. Any other charge takes the change of the nearest one that was repeated.", "As the Fermi level rises through the gap, the defect's charge seems to go from +7 to +4, then +3, then +2, then +1, then 0, then −1. (+7/+4) isn't settled, and came out 0.38 eV above the valence-band top and 4.75 eV below the conduction-band bottom. It takes more than one electron at once (negative U), and there the charge +6 lies 0.25 eV higher and +5 lies 0.20 eV higher. (+4/+3) lies 1.20 eV above the valence-band top and 3.93 eV below the conduction-band bottom. (+3/+2) lies 1.90 eV above the valence-band top and 3.23 eV below the conduction-band bottom. (+2/+1) lies 4.37 eV above the valence-band top and 0.76 eV below the conduction-band bottom. (+1/0) lies 4.73 eV above the valence-band top and 0.40 eV below the conduction-band bottom. (0/−1) isn't settled, and came out 4.77 eV above the valence-band top and 0.36 eV below the conduction-band bottom.", "Counting from the valence-band top, the study from r²SCAN's energies, in HSE06's gap of 5.03 eV on r²SCAN's structure, has (+7/+6) at 0.36 eV; (+6/+5) at 0.51 eV; (+5/+4) at 0.73 eV; (+4/+3) at 1.45 eV; (+3/+2) at 2.52 eV; (+2/+1) at 3.80 eV; (+1/0) at 4.78 eV; (0/−1) at 4.82 eV. Not all of that study's levels are settled.", "At a charge of +3, it has 6 O at 1.88 to 1.98 Å and 1 Li at 2.27 Å. At a charge of +4, with one unpaired electron and 87% of the atoms' spin on one Co, it has 6 O at 1.81 to 1.95 Å. At a charge of +2, with three unpaired electrons and 90% of the atoms' spin on one Co, it has 6 O at 2.04 to 2.20 Å, and one Li atom has moved 3.0 Å away from it. At a charge of +1, with two unpaired electrons and 84% of the atoms' spin on one Co, it has 6 O at 2.09 to 2.15 Å, 1 Li at 2.25 Å and 1 Nb at 2.37 Å. At a charge of 0, with three unpaired electrons and 64% of the atoms' spin on one Co, it has 6 O at 2.09 to 2.17 Å, 1 Li at 2.25 Å and 1 Nb at 2.40 Å.", "The defect's own relaxation in HSE06 gained 0.97 eV at +7, 0.46 eV at +6, 0.19 eV at +5, 0.10 eV at +4, 0.07 eV at +3, 0.02 eV at +2, 0.04 eV at +1, 0.05 eV at 0 and 0.06 eV at −1.", "At a charge of +4 the defect can capture an electron from the conduction-band bottom, which frees 3.93 eV. The atoms then move, by 1.5 amu^½ Å in mass-weighted distance, and give 0.75 eV to phonons, so the emission peaks at 3.18 eV. Of that relaxation, 0.31 eV is the correction for the cell's size, mostly for the ions' polarisation beyond it. The motion and its forces are only those within the cell. By the forces that set off that motion, the phonons' mean energy is 73 meV, and so the Huang–Rhys factor is 10. That makes the band 0.55 eV wide at half its height in the cold, and 0.58 eV at 300 K. The two states' parabolas cross 3.4 eV up, which is the classical barrier to capture without light. Any error in HSE06's gap passes into these energies. Stiff modes rule the phonons' mean energy, so the Huang–Rhys factor is a lower bound. This isn't the light of a transition within Co's own d or f shells, which wasn't calculated. This hybrid's light, as it's calculated here, wasn't checked against measurement.", "Where Co has a partly filled d or f shell, its levels are less sure, since its starting structures and spins come from semilocal functionals, and a hybrid too can misplace such a shell. At a charge of +7 the correction for the cell's size is 0.8 eV. It takes the charge as a point, and hasn't been tested here at so high a charge, so what rests on that state is less sure than usual. The search stops at a charge of +7, though the defect may have more electrons to lose. So a level may be missing where the Fermi level is low.", "In such a compound of Nb, HSE06's gap may be too wide as well as too narrow, and the levels' depths err with it.", "The search can miss holes that are trapped on separate anions, and the hybrid was given a further start for them only where its notes say so, on one choice of atoms. So a state with several holes may lie lower than any here, by some tenths of an eV or more, which would move or add levels on the valence band's side."], "on DD-RSH-CAM": ["Our DFT code then relaxed the perfect cell and 16 of the defect's structures in DD-RSH-CAM, on the same lattice. The perfect cell's atoms moved by up to 0.08 Å, which gained 1.75 eV, and the defect's structures were given the same moves beforehand. The valence-band top and the gap of 6.19 eV are DD-RSH-CAM's by our DFT code for the crystal's own cell, whose atoms were relaxed likewise, but on a k-mesh and with its symmetry kept. That widened the gap by 0.16 eV. DD-RSH-CAM's share of exact exchange falls from 100% at short range to 20% at long range, which is the inverse of the crystal's electronic permittivity, and is half way between at 0.3 Å. Where a band edge is made of d levels whose shell isn't full, DD-RSH-CAM's gap can be far too wide: by 1 to 3 eV in the monoxides from MnO to NiO (Liu et al., 2020, J. Phys.: Condens. Matter 32, 015502). In our tests it is 0.7 eV too wide in TiO₂, whose shell is empty, and in LiCoO₂, whose cobalt has no moment, it is 6.5 eV where HSE06 gives 4.2.", "At a charge of +7 the last holes include some on the host's atoms, up to 4.0 Å from the guest. Their level of 1.37 eV is hardly deeper, if at all, than that of a hole in the perfect crystal, which we estimate at 1.67 eV. So that charge isn't counted. Whether a charge more positive than +3 is stable isn't known.", "At each structure's end our DFT code searched for a lower electronic state, with the net spin free. The atoms were held in that search, so it can miss a state that is lower only once they have moved. At a charge of +7 the state that counts is that search's, with eight unpaired electrons, and lies 0.68 eV below the state with two unpaired electrons from which the search began, which is part of its gain on relaxing. At a charge of +6 the state that counts is that search's, with seven unpaired electrons, and lies 0.80 eV below the state with three unpaired electrons from which the search began, which is part of its gain on relaxing. At a charge of +5 the state that counts is that search's, with four unpaired electrons, and lies 0.06 eV below the state with two unpaired electrons from which the search began, which is part of its gain on relaxing. At a charge of +3 the state that counts is that search's, with four unpaired electrons, and lies 0.88 eV below the state with no net spin from which the search began, which is part of its gain on relaxing.", "At a charge of +7 the defect was also relaxed from the structure and spin that it has in HSE06, which gave no clearly lower state that it holds tightly. At a charge of +6 the defect was also relaxed from the structure and spin that it has in HSE06, which gave no clearly lower state that it holds tightly. At a charge of +5 the defect was also relaxed from the structure and spin that it has in HSE06, which gave no clearly lower state that it holds tightly. At a charge of +3 the defect was also relaxed from the structure and spin that it has in HSE06, which gave no clearly lower state that it holds tightly.", "With r²SCAN, VASP also relaxed the states that are stable or nearly so in a larger supercell, of 190 atoms whose images lie 13.7 Å apart, and corrected them likewise. That changed their energies by +0.98 eV at +7, +0.79 eV at +6, +0.64 eV at +5, +0.36 eV at +4, +0.23 eV at +3, +0.05 eV at +2, +0.05 eV at +1, +0.15 eV at 0 and +0.18 eV at −1. DD-RSH-CAM wasn't run in that cell, and its energies at those charges are given the same changes. A still larger cell might move a level by up to as much again, either way. Any other charge takes the change of the nearest one that was repeated.", "As the Fermi level rises through the gap, the defect's charge seems to go from +7 to +3, then +2, then −1. (+7/+3) isn't settled, and came out 1.37 eV above the valence-band top and 4.83 eV below the conduction-band bottom. It takes more than one electron at once (negative U), and there the charge +6 lies 0.35 eV higher, +5 lies 0.32 eV higher and +4 lies 0.49 eV higher. (+3/+2) lies 1.99 eV above the valence-band top and 4.20 eV below the conduction-band bottom. (+2/−1) lies 5.48 eV above the valence-band top and 0.72 eV below the conduction-band bottom. It takes more than one electron at once (negative U), and there the charge +1 lies 0.22 eV higher and 0 lies 0.18 eV higher.", "Counting from the valence-band top, the study from r²SCAN's energies, in HSE06's gap of 5.0 eV, has (+7/+6) at 0.36 eV; (+6/+5) at 0.51 eV; (+5/+4) at 0.73 eV; (+4/+3) at 1.45 eV; (+3/+2) at 2.52 eV; (+2/+1) at 3.80 eV; (+1/0) at 4.78 eV; (0/−1) at 4.82 eV. That puts (+7/+6) 4.67 eV, (+6/+5) 4.52 eV, (+5/+4) 4.30 eV, (+4/+3) 3.58 eV, (+3/+2) 2.51 eV, (+2/+1) 1.23 eV, (+1/0) 0.25 eV and (0/−1) 0.21 eV below HSE06's conduction-band bottom. Not all of that study's levels are settled.", "At a charge of +3, with four unpaired electrons and 83% of the atoms' spin on one Co, it has 6 O at 1.96 to 1.99 Å and 1 Li at 2.27 Å. At a charge of +2, with three unpaired electrons and 93% of the atoms' spin on one Co, it has 6 O at 2.06 to 2.21 Å, and one Li atom has moved 3.1 Å away from it. At a charge of +7, with eight unpaired electrons and 42% of the atoms' spin on one Co, it has 6 O at 1.86 to 2.04 Å, and one Li atom has moved 1.8 Å away from it. At a charge of −1, with four unpaired electrons and 49% of the atoms' spin on one Co, it has 6 O at 2.06 to 2.12 Å, 1 Li at 2.29 Å and 1 Nb at 2.51 Å.", "The defect's own relaxation in DD-RSH-CAM gained 1.84 eV at +7, 1.94 eV at +6, 1.18 eV at +5, 0.26 eV at +4, 1.04 eV at +3, 0.05 eV at +2, 0.27 eV at +1, 0.36 eV at 0 and 0.51 eV at −1.", "At a charge of +3 the defect can capture an electron from the conduction-band bottom, which frees 4.20 eV. The atoms then rearrange, by 16.3 amu^½ Å in mass-weighted distance, and give 1.85 eV to phonons, so the emission peaks at 2.35 eV. Of that relaxation, 0.24 eV is the correction for the cell's size, mostly for the ions' polarisation beyond it. The motion and its forces are only those within the cell. An atom moves by 1.5 Å or more, even to the nearest copy of the final structure. Any error in DD-RSH-CAM's gap passes into these energies. One pair of parabolas doesn't describe so long a move, so the phonons' energy, the Huang–Rhys factor and the barrier can't be trusted. This isn't the light of a transition within Co's own d or f shells, which wasn't calculated. This hybrid's light, as it's calculated here, wasn't checked against measurement. The guest has a host atom's site at a charge of +2 but not at +3, so the zero-phonon line and any relaxation energy include that rearrangement, which a capture may not bring about.", "Where Co has a partly filled d or f shell, its levels are less sure, since its starting structures and spins come from semilocal functionals, and a hybrid too can misplace such a shell. At a charge of +7 the correction for the cell's size is 1.1 eV. It takes the charge as a point, and hasn't been tested here at so high a charge, so what rests on that state is less sure than usual. The search stops at a charge of +7, though the defect may have more electrons to lose. So a level may be missing where the Fermi level is low.", "The search can miss holes that are trapped on separate anions, and the hybrid was given a further start for them only where its notes say so, on one choice of atoms. So a state with several holes may lie lower than any here, by some tenths of an eV or more, which would move or add levels on the valence band's side."]}, "run_times": ["HSE06 single point, with a search for lower states, in our DFT code, 2 runs (80 to 81 atoms): 136 to 359 s each on 8 vCPUs (AMD EPYC).", "HSE06 relaxation, with a search for lower states, in our DFT code, 17 runs (80 to 81 atoms): 281 to 10,202 s each on 8 vCPUs (AMD EPYC, Intel Xeon).", "HSE06 band edges of the host in our DFT code (10 atoms): 14 s on 16 vCPUs (AMD EPYC).", "HSE06 relaxation of the host's own cell in our DFT code (10 atoms): 31 s on 8 vCPUs (AMD EPYC).", "HSE06 band edges of the host in our DFT code (10 atoms): 104 s on 8 vCPUs (Intel Xeon).", "DD-RSH-CAM single point, with a search for lower states, in our DFT code, 2 runs (80 to 81 atoms): 384 to 2,347 s each on 8 vCPUs (AMD EPYC).", "DD-RSH-CAM relaxation, with a search for lower states, in our DFT code, 19 runs (80 to 81 atoms): 386 to 40,576 s each on 8 vCPUs (AMD EPYC, Intel Xeon).", "DD-RSH-CAM band edges of the host in our DFT code (10 atoms): 30 s on 16 vCPUs (AMD EPYC).", "DD-RSH-CAM relaxation of the host's own cell in our DFT code (10 atoms): 57 s on 8 vCPUs (AMD EPYC).", "DD-RSH-CAM band edges of the host in our DFT code (10 atoms): 84 s on 8 vCPUs (Intel Xeon).", "HSE06 single point of a reference in our DFT code (2 atoms): 372 s on 8 vCPUs (AMD EPYC).", "r²SCAN single point, with a search for lower states, in our DFT code, 10 runs (80 to 81 atoms): 29 to 253 s each on 8 vCPUs (AMD EPYC, Intel Xeon).", "r²SCAN single point of a reference in our DFT code (2 atoms): 17 s on 8 vCPUs (AMD EPYC).", "G₀W₀ of the host in our DFT code (10 atoms): 11 s on 16 vCPUs (AMD EPYC).", "G₀W₀ of a doped supercell in our DFT code (81 atoms): 87 s on 16 vCPUs (AMD EPYC)."]}